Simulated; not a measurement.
{"formula": "MgSiAsP", "space_group": "I2_12_12_1", "property": "point defect", "of": {"defect": "Fe on Mg's site"}, "method": {"name": "r²SCAN supercell at one k-point, searched from several starting structures in PBEsol, corrected for its size, and set against HSE06's band edges", "program": "VASP 6.6.1, with our DFT code for the band edges and the permittivity, and pydefect 0.10.1 for the correction", "known_error": "Twenty-nine levels of Ti to Cu, nearly all in tetrahedral semiconductors, were 0.2 eV from measured ones on average, but both in gaps of over 3.5 eV were 0.8 too high; formation energies were 0.5 eV off for Schottky and Frenkel pairs, nearly all in halides, and a like calculation of neutral oxygen vacancies was 0.8 eV off."}, "notes": ["Charges from +4 to −4 were calculated, in a supercell of 48 atoms whose images lie 10.6 Å apart. There, at one mean-value k-point, away from Γ, VASP relaxed 45 defect structures with PBEsol, and then, with r²SCAN, the best at each charge that the defect held. A relaxation stops, often at its first step in the second functional, once it is predicted to gain under 4 meV more in the first or 8 meV in the second, and that gain is counted. One that runs out of steps may have up to 50 meV left. The size correction (after Kumagai and Oba) uses a static permittivity of 10.3 to 10.7 by axis.", "Where Fe has a partly filled d or f shell, its levels are less sure, since r²SCAN misplaces such a shell.", "The remaining notes are on the crystal's structure and ground state.", "The gap in r²SCAN is typically 20 to 30% too narrow, by our tests."], "caution": "Some of these results are doubtful; see the notes after them.", "values": {"host_band_gap_eV": 1.89, "stable_charges": [1, 0, -1], "transition_levels": [{"charges": "+1/0", "above_valence_band_eV": 0.45, "below_conduction_band_eV": 1.44}, {"charges": "0/-1", "above_valence_band_eV": 1.67, "below_conduction_band_eV": 0.22}], "formation_energy_with_fermi_level_at_valence_band_top_eV": {"+2": 1.15, "+1": 0.67, "0": 1.12, "-1": 2.79, "-2": 5.6}, "formation_energy_with_fermi_level_in_mid_gap_eV": 1.12, "growth_for_these_energies": {"favours_the_defect": "most", "chemical_potentials_from_elements_at_0_K_eV": {"Fe": -0.62, "Mg": -1.3}, "in_equilibrium_with": ["solid MgSiAs₂ from the Materials Project", "solid MgSiP₂ from the Materials Project", "solid SiAs (structure by analogy)", "solid FeP₂ from the Materials Project", "solid FeSi₂ from the Materials Project"]}, "unpaired_electrons": {"+1": 5, "0": 4, "-1": 3}, "capture_of_a_carrier": {"charge_before": 1, "captures": "electron", "zero_phonon_line_eV": 1.44, "relaxation_energy_eV": 0.13, "mean_phonon_energy_meV": null, "huang_rhys_factor": null, "classical_barrier_to_nonradiative_capture_eV": null, "emission_peak_if_radiative_eV": 1.32, "emission_width_at_300_K_eV": 0.19}}, "structure": {"cell": {"a": 5.78, "b": 5.853, "c": 10.44}, "sites": [["Mg", "4c", 0, 0.25, 0.1172], ["Si", "4c", 0, 0.25, 0.621], ["As", "4a", 0.2838, 0, 0.25], ["P", "4b", 0.25, 0.5452, 0]], "relaxed_in": "r²SCAN", "starting_structure": "a calculated one, made by putting other elements into a structure from the Materials Project or the Crystallography Open Database and relaxing it with the learned potential PET-OMat"}, "ground_state": {"method": "r²SCAN", "program": "our DFT code", "energy_above_hull_meV_per_atom": 5, "magnetic_order": "none"}, "notes_on_the_results": {"notes": ["Aligned by the mean electrostatic potential, HSE06's valence-band top lies 0.27 eV below r²SCAN's, and its conduction-band bottom 0.06 eV above r²SCAN's, whose gap is 1.56 eV with the supercell's settings. Unless it is said below, a deep level stays put while those edges move, so its depth changes by that edge's shift.", "At a charge of 0, with four unpaired electrons and 94% of the atoms' spin on one Fe, it has 2 P at 2.41 Å and 2 As at 2.49 Å, where Mg had 2 P at 2.56 Å and 2 As at 2.60 Å. At a charge of −1, with three unpaired electrons and 97% of the atoms' spin on one Fe, it has 2 P at 2.36 Å and 2 As at 2.44 Å, where Mg had 2 P at 2.56 Å and 2 As at 2.60 Å. At a charge of +1, with five unpaired electrons and 86% of the atoms' spin on one Fe, it has 2 P at 2.41 Å and 2 As at 2.47 Å, where Mg had 2 P at 2.56 Å and 2 As at 2.60 Å.", "These energies put the crystal 5 meV per atom above its competing phases of other formulas, which is within the functional's error, so it is taken as level with them, which narrows the chemical potentials' range or fixes them.", "At a charge of +1 the defect can capture an electron from the conduction-band bottom, which frees 1.44 eV. The atoms then move, by 0.8 amu^½ Å in mass-weighted distance, and give 0.13 eV to phonons, so the emission peaks at 1.32 eV. Of that relaxation, 0.05 eV is the correction for the cell's size, mostly for the ions' polarisation beyond it. The motion and its forces are only those within the cell. They relax too little within the cell for the phonons' energy to be told from noise, but by a classical estimate the band is 0.19 eV wide at half its height at 300 K. As it came, that energy is 39 meV, for a Huang–Rhys factor of 3.2, which is only for information. The two states' parabolas cross 3.5 eV up, which is the classical barrier to capture without light. Any error in HSE06's gap passes into these energies. This isn't the light of a transition within Fe's own d or f shells, which wasn't calculated. With so little relaxation the barrier can't be told from noise either. In our tests in GaN, this method's emission peaks were 0.15 to 0.9 eV too low.", "With the Fermi level at the valence-band top, the formation energy is 2.06 eV at a charge of +3, 8.70 eV at −3 and 12.60 eV at −4. By these runs those charges are never stable, and in a larger cell the defect may not keep them.", "At a charge of +2, where it isn't stable, the last carriers may be the band's own, which only so small a cell holds near the defect. An electron that might trap itself beside it wasn't sought. Only the nearest neighbours are listed, so longer bonds may be left out."]}, "run_times": {"this_property": ["Our DFT code, r²SCAN single point (8 atoms, 72 k-points): 10 s on 4 vCPUs (AMD EPYC).", "Our DFT code, HSE06 single point with band energies (8 atoms, 4×4×4 k-mesh, bands at 3 k-points): 42 s on 16 vCPUs (AMD EPYC).", "Our DFT code, r²SCAN single point with band energies (8 atoms, 5×5×5 k-mesh, bands at 4 k-points): 11 s on 4 vCPUs (AMD EPYC).", "Our DFT code, r²SCAN DFPT Γ-point phonons, permittivity and Born charges with their ground state (8 atoms, 96 k-points, further k-points of its own for the field's response): 31 s on 16 vCPUs (AMD EPYC).", "pydefect, finite-size charge corrections, 54 runs: 2 to 3 s each on 4 vCPUs (AMD EPYC), summing to 2.1 min.", "Its runs, timed or not, include those on the perfect crystal, and any on an element, but not those behind its hull of competing phases."]}}